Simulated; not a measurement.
{"property": "capture of carriers at a defect's level", "host": "diamond", "formula": "C", "space_group": "Fd-3m", "defect": "Cd on a site of C", "symbol": "Cd_C", "level": "(+1/0)", "series": ["Capture at the levels of Cd_C in diamond", "Capture at the (+1/0) level of Cd_C in diamond, alone and with a neighbouring defect", "Capture at the (+1/0) level of defects on a site of C in diamond", "Capture at the (+1/0) level of Cd on a group-IV site, in several hosts"], "method": "Every value is calculated by DFT, and not measured, in our plane-wave PAW DFT code. Each is under its method's name: the screened hybrid HSE06; DD-r²SCAN, which is r²SCAN with a share of 1/ε∞ = 0.173 of unscreened exact exchange; the middle-range hybrid HISS; or plain r²SCAN, whose gap is too narrow. The cell has 216 sites, on r²SCAN's lattice, with a shifted 2×2×2 k-mesh and smooth cutoffs centred on 390 eV (HSE06, DD-r²SCAN, HISS and r²SCAN). Each charge's start came from a search of many sites, shapes and spins in r²SCAN and HSE06. HSE06 relaxed those starts. To find two states that a downhill path joins, one charge's structure is then given the other charge and relaxed. Each method relaxed both states at those spins, and followed each along the line through the minima, with closed shells kept unpolarised. Lower electronic states were searched for at both minima's structures, and not at the other points. The points take a looser SCF tolerance than the default, which moved a test's energy by under 0.2 meV. Where the carrier leaves its orbital on the defect, the difference of the two curves is extended as a straight line. Levels have Kumagai and Oba's correction (Phys. Rev. B 89, 195205), and count from that method's own band edges. Cross-sections follow Alkauskas, Yan and Van de Walle (Phys. Rev. B 90, 075202), on each method's anharmonic curves. All take HSE06's electron–phonon coupling with the bands within 26 meV of the edge, uncorrected for the cell's charge, and a point charge's Sommerfeld factor at HSE06's harmonic mean mass. That analysis is by our own code. There is no spin–orbit coupling, dispersion term, vibrational entropy or narrowing of the gap by vibrations.", "lab_check": {"result": "This kind missed most of the marks that were set before it was compared with measurements. Only its levels passed. The figures are HSE06's, mostly for Si, Ge and GaN, and no gate oxide or silicon nitride was checked.", "levels": "Passed in HSE06 and DD-r²SCAN, and missed in the other two. 55 of 57 were found, and missed by 0.13 eV on average (10% of the gap), and by up to 0.67. DD-r²SCAN's missed by 0.13, HISS's by 0.18 and r²SCAN's by 0.28. Differences within a host missed by 0.14 eV, which is 90% of their mean size, though those over 0.2 eV had the right sign in 93% of pairs. The only three in oxides (Ga₂O₃ and ZnO) were all about 0.4 eV too shallow (34 to 71% of their depth). HSE06's gaps of GaN and AlN are 8% too narrow, and the other hybrids' 5 to 16% too wide. Oxides' gaps may be further off.", "relaxation_energies": "Missed. 20 were too large by 0.17 eV on average (53% of the measured mean), as an offset and not a factor, and the other hybrids' were larger still. In GaN about 0.07 eV of that comes from how the measured ones are defined. Changes within a host were good to 28%, and those over 0.1 eV had the right sign in 96% of pairs. Ten phonon energies were 37% too low, largely as they leave out the ions beyond the cell.", "light": "Missed. All 16 energies were too low, by 0.45 eV on average (17%; DD-r²SCAN's missed by 12% and HISS's by 11%) and by up to 1.3 in ZnO, though changes over 0.2 eV within a host all had the right sign. Ten widths in GaN were within 11% on average, but their order was unreliable.", "cross_sections": "Missed badly. 30 of 44 got a value. The 16 that release under three times their relaxation energy were off by a median factor of 10, and by up to 10⁵. The other 14 were off by a median factor of about 6,000, and by up to 10¹⁰ or more, nearly all too low, as were all 7 at attractive centres.", "barriers": "Missed. The cross-sections' own had a value for only 11, which missed by 0.02 eV on average, or as much as their size. Of the 16 classical barriers on the curves, 8 were under 0.1 eV, and the rest were 0.12 to 2.3 eV. So a high barrier or a small cross-section here doesn't show that the real capture is slow."}, "known_error": "A random sample, of 69 levels of 25 defects, was repeated in HSE06 in a cell about twice as large, at one k-point. In gaps over 2 eV the levels moved by 0.3% of the gap on average, the relaxation energies by 1.5% of their mean and the barriers by 5% of theirs. In narrower gaps those were 1.3%, 7% and 27%, the last mostly in a few cases. Cross-sections typically moved under twofold, but at worst by over 10⁵ (in Ge). By the later, fuller set of those repeats, about one in nine distances between the minima, and one in seven Huang–Rhys factors, moved by 10% or more. Searching 26 crossings in all coordinates changed their barriers by about 20% of their mean, and lowered 5 by over 0.1 eV. In a small cell, VASP's HSE06 repeated 172 sums of the two relaxation energies to 0.3% of their mean in the wider gaps, and to 0.5% in the narrower. In one more it ended in another electronic state, and was 55% higher. A barrier that rests on an extended curve is rough. Searching 47 defects again, with three times the random moves, found a state that was over 0.1 eV lower at 5 of their 154 stable charges (3%), all in oxides.", "definitions": "Q is the mass-weighted distance along the straight line from the higher charge's minimum (x = 0) to the lower's (x = 1). A charge's relaxation energy is its energy at the other's structure above its own minimum. Its phonon energy is from the cell's curvature along Q about that minimum, and its Huang–Rhys factor counts the phonons in its relaxation. A barrier on the curves is the least classical energy at which the two states meet, with the carrier at its band's edge. Tunnelling or a crossing off the line can make a real activation energy far lower, and a repulsive centre's field adds to it. Marcus's is (released − λ)²/4λ, for the mean relaxation energy λ, where the two are within twofold. A capture is inverted if it releases more than the final charge's relaxation energy. Light's energies are vertical ones, between the level and that band's edge. They're given where they lie in the gap and both charges keep the carrier on the defect, and don't show that it glows. A width is at half height, for a Gaussian. It takes one vibration along the line for all those in the cell, and so is narrower than they would give wherever soft and stiff ones both take part. A cross-section is for direct capture by many phonons alone, into one final structure, and is the coefficient over √(3kT/m), with the density-of-states mass. It leaves out capture through excited or hydrogen-like states, other vibrations, Auger capture and light, so a real one can be far larger. The carrier is taken to be in its band, though many oxides trap holes by themselves. A host's atom between the sites, with an empty site beside it, has sometimes just swung aside by about 1 Å, with its bonds whole. A small v is a vacancy.", "notes_with_values_in_HSE06_unless_they_name_another_method": ["Some of these results are doubtful; see the notes after them."], "band_gap_eV": {"HSE06": 5.29, "DD-r²SCAN": 5.59, "HISS": 6.02, "r²SCAN": 4.36}, "level_above_valence_band_eV": {"HSE06": 1.6, "DD-r²SCAN": 1.8, "HISS": 1.93, "r²SCAN": 1.2}, "distance_between_the_minima_u½Å": {"HSE06": 0.57, "DD-r²SCAN": 0.56, "HISS": 0.6, "r²SCAN": 0.61}, "longest_move_of_an_atom_Å": {"HSE06": 0.04, "DD-r²SCAN": 0.04, "HISS": 0.04, "r²SCAN": 0.04}, "states": [{"charge": 1, "net_spin_μB": 3, "structure_in_HSE06": "One Cd lies on a 4-fold site of C, with 12 C at 1.92 to 2.58 Å. Only an atom's twelve nearest neighbours are counted, and others may be as near as the last.", "relaxation_energy_eV": {"HSE06": 0.13, "DD-r²SCAN": 0.13, "HISS": 0.14, "r²SCAN": 0.13}, "phonon_energy_meV": {"HSE06": 58, "DD-r²SCAN": 59, "HISS": 57, "r²SCAN": 55}, "Huang_Rhys_factor": {"HSE06": 2.2, "DD-r²SCAN": 2.2, "HISS": 2.5, "r²SCAN": 2.4}}, {"charge": 0, "net_spin_μB": 2, "structure_in_HSE06": "One Cd lies on a 4-fold site of C, with 12 C at 1.89 to 2.57 Å. Only an atom's twelve nearest neighbours are counted, and others may be as near as the last.", "relaxation_energy_eV": {"HSE06": 0.13, "DD-r²SCAN": 0.13, "HISS": 0.14, "r²SCAN": 0.08}, "phonon_energy_meV": {"HSE06": 59, "DD-r²SCAN": 60, "HISS": 58, "r²SCAN": 52}, "Huang_Rhys_factor": {"HSE06": 2.2, "DD-r²SCAN": 2.2, "HISS": 2.4, "r²SCAN": 1.5}}], "electron_capture": {"reaction": "Cd_C(+1) + e⁻ → Cd_C(0)", "centre": "attractive", "energy_released_eV": {"HSE06": 3.7, "DD-r²SCAN": 3.79, "HISS": 4.09, "r²SCAN": 3.16}, "barrier_rests_on_an_extended_curve_in": "HSE06, DD-r²SCAN, HISS and r²SCAN", "barrier_on_the_curves_eV": {"HSE06": "over 2.5", "DD-r²SCAN": "over 2.5", "HISS": "over 2.5", "r²SCAN": "over 2.5"}, "Marcus's_barrier_eV": {"HSE06": "over 2.5", "DD-r²SCAN": "over 2.5", "HISS": "over 2.5", "r²SCAN": "over 2.5"}, "emitted_light_eV": {"HSE06": 3.57, "DD-r²SCAN": 3.65, "HISS": 3.95, "r²SCAN": 3.08}, "its_width_at_0_K_eV": {"HSE06": 0.2, "DD-r²SCAN": 0.21, "HISS": 0.21}, "absorbed_light_that_frees_the_carrier_eV": {"HSE06": 3.83, "DD-r²SCAN": 3.92, "HISS": 4.23, "r²SCAN": 3.29}, "doubts_on_the_cross_section": "In HSE06 the capture releases over three times its relaxation energy, where one vibration gives far too little, and other routes usually take over. An attractive centre often captures much faster through its hydrogen-like states.", "direct_multiphonon_cross_section_at_300_K_cm²": {"HSE06": "under 1e-24", "DD-r²SCAN": "under 1e-24", "HISS": "under 1e-24", "r²SCAN": "under 1e-24"}, "in_HSE06": {"coupling_eV_per_u½Å": 0.02, "coupling_taken_at": "Cd_C(0)", "Sommerfeld_factor_at_300_K": 17.0}}, "hole_capture": {"reaction": "Cd_C(0) + h⁺ → Cd_C(+1)", "centre": "neutral", "energy_released_eV": {"HSE06": 1.6, "DD-r²SCAN": 1.8, "HISS": 1.93, "r²SCAN": 1.2}, "barrier_on_the_curves_eV": {"HSE06": "over 2.5", "DD-r²SCAN": "over 2.5", "HISS": "over 2.5"}, "Marcus's_barrier_eV": {"HSE06": "over 2.5", "DD-r²SCAN": "over 2.5", "HISS": "over 2.5", "r²SCAN": "over 2.5"}, "emitted_light_eV": {"HSE06": 1.47, "DD-r²SCAN": 1.67, "HISS": 1.79, "r²SCAN": 1.07}, "its_width_at_0_K_eV": {"HSE06": 0.2, "DD-r²SCAN": 0.21, "HISS": 0.21, "r²SCAN": 0.21}, "absorbed_light_that_frees_the_carrier_eV": {"HSE06": 1.73, "DD-r²SCAN": 1.93, "HISS": 2.07, "r²SCAN": 1.28}, "doubts_on_the_cross_section": "In HSE06 the capture releases over three times its relaxation energy, where one vibration gives far too little, and other routes usually take over.", "direct_multiphonon_cross_section_at_300_K_cm²": {"HSE06": "under 1e-24", "DD-r²SCAN": "under 1e-24", "HISS": "under 1e-24", "r²SCAN": "under 1e-24"}, "in_HSE06": {"coupling_eV_per_u½Å": 0.015, "coupling_taken_at": "Cd_C(0)", "Sommerfeld_factor_at_300_K": 1.0}}, "agreement_between_methods": {"the_level_lies": {"in the gap's lower half": "HSE06, DD-r²SCAN, HISS and r²SCAN"}, "the_lower_barrier_on_the_curves_is": {"neither, within 0.05 eV or both too high": "HSE06, DD-r²SCAN and HISS", "the hole's": "r²SCAN"}, "the_electron's_capture_is": {"inverted": "HSE06, DD-r²SCAN, HISS and r²SCAN"}, "the_hole's_capture_is": {"inverted": "HSE06, DD-r²SCAN, HISS and r²SCAN"}, "range_of_λ_among_the_hybrids_as_percent_of_its_mean": 9}, "atoms_in_HSE06": {"orbital_that_takes_the_carrier": "By Löwdin's projections at x = 0.5 and one k-point, which can make like atoms differ, it has 45% on C3 (mostly p), 8% on Cd1 (mostly p) and 6% on C4 (mostly p), and 4% on the half of the atoms that is furthest from the defect.", "bonds_and_near_distances_that_change_most_Å_from_+1_to_0": ["C6–Cd1 2.583 → 2.629", "C5–Cd1 2.583 → 2.628", "C7–Cd1 2.583 → 2.628", "C3–Cd1 1.924 → 1.886", "C11–C9 1.531 → 1.508", "C10–C8 1.531 → 1.509"], "columns": "atom | place at x = 0, in Å from the defect's middle | move to x = 1, in Å | moments at x = 0 and 1, in μB", "nearest_atoms": ["Cd1 | 0.00 0.00 0.00 | -0.02 0.02 0.02 | 0.44 0.31", "C1 | 1.11 1.11 -1.11 | 0.00 -0.03 0.00 | 0.32 0.28", "C2 | -1.11 -1.11 -1.11 | 0.03 0.00 0.00 | 0.32 0.29", "C3 | -1.11 1.11 1.11 | 0.00 0.00 0.00 | 0.32 0.01", "C4 | 1.11 -1.11 1.11 | 0.00 0.00 -0.03 | 0.32 0.29", "C5 | 1.83 -1.83 0.02 | 0.01 -0.01 0.00 | 0.03 0.02", "C6 | 1.83 0.02 -1.83 | 0.01 0.00 -0.01 | 0.03 0.02", "C7 | -0.02 -1.83 -1.83 | 0.00 -0.01 -0.01 | 0.03 0.02", "C8 | -0.02 1.83 1.83 | -0.02 0.01 0.01 | 0.03 0.01", "C9 | -1.83 0.02 1.83 | -0.01 0.02 0.01 | 0.03 0.01", "C10 | -0.90 2.71 2.71 | 0.01 0.01 0.01 | 0.04 0.00", "C11 | -2.71 0.90 2.71 | -0.01 -0.01 0.01 | 0.04 0.00"]}, "curves_in_HSE06": {"columns": "x | Q in u½Å | the cell's energy in eV above its own minimum, of Cd_C(+1) | of Cd_C(0). Brackets mark a point that the curve leaves out, as one charge's electrons are changing their state there or before it, and a dash one that wasn't obtained.", "points": ["-4.64 | -2.63 | 2.595 | –", "-3.38 | -1.92 | 1.395 | –", "-2.19 | -1.24 | 0.594 | –", "-1.04 | -0.59 | 0.137 | (0.257)", "0.00 | 0.00 | 0.000 | 0.130", "0.25 | 0.14 | 0.008 | 0.073", "0.50 | 0.28 | 0.032 | 0.033", "0.75 | 0.43 | 0.072 | 0.008", "1.00 | 0.57 | 0.129 | 0.000", "2.03 | 1.15 | 0.543 | 0.144", "3.10 | 1.76 | 1.281 | 0.609", "4.15 | 2.36 | 2.345 | 1.409", "5.24 | 2.97 | 3.801 | 2.610"]}, "host_crystal": {"primitive_cell_Å": ["0.0000 1.7799 -1.7799", "-1.7799 -1.7799 0.0000", "0.0000 1.7799 1.7799"], "supercell_matrix": [[-3, 0, 3], [-3, 0, -3], [-3, -6, -3]], "nearest_image_Å": 10.7, "means_over_directions_in_r²SCAN": {"optical_permittivity": 5.78, "static_permittivity": 5.78}, "masses_of_one_band_and_valley_in_HSE06": {"electron": {"density_of_states": 0.48, "harmonic_mean": 0.37}, "hole": {"density_of_states": 0.61, "harmonic_mean": 0.33}}}, "notes_on_the_results": {"notes_with_values_in_HSE06_unless_they_name_another_method": ["In r²SCAN the carrier changes its orbital on the defect between the minima. The curves keep to one orbital, so barriers beyond that change are less sure."]}, "run_times": ["HSE06 relaxation and search for lower electronic states in our DFT code, 3 runs (216 atoms): 25 to 52 s each on one H100.", "HSE06 in our DFT code: both charges' relaxations, the points of both curves, and the searches for lower electronic states (216 atoms): 258 s on one H100.", "HSE06 relaxation of the perfect supercell, and band edges in the primitive cell, in our DFT code (216 atoms): 9 s on one H200.", "HSE06 electron–phonon couplings with the band edges in our DFT code (216 atoms): 124 s on one H100.", "DD-r²SCAN in our DFT code: both charges' relaxations, the points of both curves, and the searches for lower electronic states (216 atoms): 214 s on one H100.", "DD-r²SCAN relaxation of the perfect supercell, and band edges in the primitive cell, in our DFT code (216 atoms): 15 s on one H200.", "HISS in our DFT code: both charges' relaxations, the points of both curves, and the searches for lower electronic states (216 atoms): 282 s on one H100.", "HISS relaxation of the perfect supercell, and band edges in the primitive cell, in our DFT code (216 atoms): 27 s on one H200.", "r²SCAN in our DFT code: both charges' relaxations, the points of both curves, and the searches for lower electronic states (216 atoms): 1,471 s on 32 vCPUs (AMD EPYC 9755).", "r²SCAN relaxation of the perfect supercell, and band edges in the primitive cell, in our DFT code (216 atoms): 27 s on 32 vCPUs (Intel Xeon)."]}